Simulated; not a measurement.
{"formula": "ScVAl", "space_group": "Imma", "property": "altermagnetism and spin splitting", "method": {"name": "r²SCAN", "program": "dft", "known_error": "Its classing of a given order agreed with a second analysis for all 137 antiferromagnets in our tests, so it is as sure as the calculated order and structure."}, "notes": ["The remaining notes are on the crystal's structure and ground state.", "r²SCAN's large moments on V made several metals' volumes over 5% too large in our tests."], "caution": "The crystal's structure or ground state is in some doubt; see the notes after the results.", "values": {"is_altermagnet": false, "largest_spin_moment_within_a_sphere_μB": 2.02, "best_other_order_less_best_altermagnet_meV_per_magnetic_atom": -155}, "structure": {"cell": {"a": 5.2, "b": 5.421, "c": 7.726}, "sites": [["Sc", "4e", 0, 0.25, 0.617], ["V", "4c", 0.25, 0.25, 0.25], ["Al", "4a", 0, 0, 0]], "relaxed_in": "r²SCAN", "starting_structure": "a calculated one from the Alexandria database"}, "ground_state": {"method": "r²SCAN", "program": "dft", "energy_above_hull_meV_per_atom": 20, "magnetic_order": "antiferromagnetic"}, "notes_on_the_results": {"notes": ["In the calculated order, spins are opposed in all of the V–V pairs at 2.60 Å. The real crystal's pattern can be another.", "It isn't an altermagnet, since a translation takes one spin's atoms to the other's, which makes the two spins' bands the same at every k-point. Of the orders that were searched, the best altermagnet lies 155 meV per V higher. That compares the best order of each sort on the structure and k-points of the search's rougher runs, and so leaves out what each gains by relaxing.", "The remaining notes are on the crystal's structure and ground state.", "Only some starts reach its moments, and DFT often gives such a metal moments that the real one lacks, so this one's may not be real."]}}